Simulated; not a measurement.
{"formula": "SiC", "space_group": "P3m1", "property": "large polarons", "method": {"name": "r²SCAN, by Fröhlich's model and Feynman's solution of it, from the band masses, the Born charges and the vibrations at Γ", "program": "our DFT code", "known_error": "In our tests on six simple semiconductors and halides, the electrons' coupling lay within 20% of the value that follows from measurements in five (listed by Devreese, arXiv:cond-mat/0004497) and was half of it in CuCl (whose measured phonon we took from memory), and holes, edges of d or f bands and compounds of Pb, Bi or Po weren't tested."}, "notes": ["Masses are in electron masses, at the polar phonons' energy from each band edge, and α is the Fröhlich coupling. The model leaves out short-range forces, which can trap a carrier whatever its α.", "The remaining notes are on the crystal's structure and ground state.", "The gap in r²SCAN is typically 20 to 30% too narrow, by our tests."], "caution": "The crystal's structure or ground state is in some doubt; see the notes after the results.", "structure": {"cell": {"a": 3.078, "c": 25.182}, "sites": [["Si", "1a", 0, 0, 0], ["Si", "1a", 0, 0, 0.2001], ["Si", "1a", 0, 0, 0.4001], ["Si", "1a", 0, 0, 0.6002], ["Si", "1b", "1/3", "2/3", 0.1001], ["Si", "1b", "1/3", "2/3", 0.5002], ["Si", "1b", "1/3", "2/3", 0.8001], ["Si", "1c", "2/3", "1/3", 0.3001], ["Si", "1c", "2/3", "1/3", 0.7], ["Si", "1c", "2/3", "1/3", 0.9001], ["C", "1a", 0, 0, 0.075], ["C", "1a", 0, 0, 0.275], ["C", "1a", 0, 0, 0.4751], ["C", "1a", 0, 0, 0.6752], ["C", "1b", "1/3", "2/3", 0.1753], ["C", "1b", "1/3", "2/3", 0.5754], ["C", "1b", "1/3", "2/3", 0.8753], ["C", "1c", "2/3", "1/3", 0.3753], ["C", "1c", "2/3", "1/3", 0.775], ["C", "1c", "2/3", "1/3", 0.9751]], "relaxed_in": "r²SCAN", "starting_structure": "a measured one from the Crystallography Open Database"}, "values": {"electron_frohlich_coupling": 0.408, "electron_polaron_binding_meV": 50, "electron_polaron_mass_m_e": 0.57, "hole_frohlich_coupling": 0.667, "hole_polaron_binding_meV": 81, "hole_polaron_mass_m_e": null, "mean_longitudinal_polar_phonon_meV": 121}, "ground_state": {"method": "r²SCAN", "program": "our DFT code", "energy_above_hull_meV_per_atom": 0, "magnetic_order": "none"}, "notes_on_the_results": {"notes": ["ε∞ is 6.61 and ε₀ is 9.94, and 1/ε∞ − 1/ε₀, as a mean over directions, is 0.0506. The longitudinal polar modes that screen most lie at about 121 meV.", "Electrons, at M: the conductivity mass is 0.52, and α uses ⟨√m⟩² = 0.58. Summed over the polar modes, α is 0.41, and with a mean phonon of 121 meV the length √(ħ/2mω) is 7.4 Å. The polaron is bound by 49.5 meV, and its mass is 0.57. With the band's anisotropy, the coupling adds to the polaron's mass, to first order, as α = 0.50 would in a round band. By direction and band, the masses run from about 0.25 to 1.9 or more, so one mass stands for them only roughly.", "Holes, at Γ: the conductivity mass is 1.7, and α uses ⟨√m⟩² = 1.5, over 2 bands. Summed over the polar modes, α is 0.67, and with a mean phonon of 121 meV the length √(ħ/2mω) is 4.5 Å. That is only a few atomic spacings, so the model's values are rough. The polaron is bound by 81.3 meV, and its mass is 2.0. By another interpolation of the bands, summed over the whole zone with any other valleys, the conductivity mass is about 1.4 instead, so the polaron's mass counts as no value.", "Each band within 0.12 eV of an edge is calculated out to 0.4 Å⁻¹ from it, and interpolated smoothly between the calculated directions. The conductivity mass is from the carriers' mean squared speed in those bands, by Boltzmann's weights. Their kT is set to two fifths of the phonons' energy, so that a parabolic band's current would be carried at that energy.", "For the coupling and the range of masses, a band is taken as a parabola in each direction, which understates α and the polaron's mass where it flattens further out. Where it doesn't reach the phonons' energy, the parabola is fitted where it comes nearest to that, and is rough. In the coupling, a split-off band counts by its Boltzmann factor at 300 K, or is left out if it's over 0.04 eV away and flat in some direction. A polaron's mass is the conductivity mass times the factor that Feynman's whole solution gives for the ellipsoid that best fits its band.", "The remaining notes are on the crystal's structure and ground state.", "Another structure of this formula is level with the crystal within the error of its estimate. The estimate rests on a stored DFT result in VASP's r²SCAN, shifted by a fit to the scale of our DFT code's r²SCAN. Only the shift depends on a structure that a learned potential relaxed."]}, "run_times": {"this_property": ["Our DFT code, r²SCAN DFPT Γ-point phonons, permittivity and Born charges with their ground state (20 atoms, 64 k-points, further k-points of its own for the field's response): 5 s on one H100 GPU.", "Our DFT code, r²SCAN single point with band energies, 2 runs (20 atoms, 64 k-points): 8 s (bands at 98 k-points) and 9 s (bands at 56 k-points) on 16 vCPUs (AMD EPYC).", "Together these used 4.5 vCPU-minutes and 5 s of an H100."]}}